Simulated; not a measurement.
{"formula": "Tl2CdSe4", "space_group": "I-4", "property": "relaxed structure and formation energy", "method": {"name": "r²SCAN+rVV10", "program": "dft"}, "notes": ["A learned potential took the relaxation's first steps, and DFT finished it. No distortion of lower symmetry was looked for, except any that an order of spins or orbitals brings, so the crystal may be unstable against one.", "The values with spin–orbit coupling rest on a further run, with no atom moved. All the others leave it out.", "The hull is built from a list of measured and predicted phases of these elements, in the same method. Most of those were relaxed by a learned potential and then loosely by DFT, which in a few left the potential's cell as it was.", "Without spin–orbit coupling, which lowers free atoms of Tl, Pb, Bi and Po, the cohesive energy is too high.", "A label such as Tl1 counts that element's sites, in the structure's order.", "The formation energy is relative to hcp Tl, hcp Cd and trigonal Se.", "With spin–orbit coupling a gap in r²SCAN+rVV10 is usually too narrow, so it needn't be nearer the real one than the gap without."], "caution": "Some of these results are doubtful; see the notes after them.", "values": {"formation_energy_eV_per_atom": -0.377, "energy_above_hull_meV_per_atom": 42, "cohesive_energy_eV_per_atom": 2.78, "band_gap_eV": 0.48, "gap_is_direct": true, "least_direct_gap_eV": 0.48, "density_g_per_cm3": 6.78, "volume_Å3_per_atom": 29.28, "magnetic_order": "none", "formation_energy_with_spin_orbit_eV_per_atom": -0.374, "band_gap_with_spin_orbit_eV": 0.37, "least_direct_gap_with_spin_orbit_eV": 0.37, "dimensions_of_bonding": 3, "is_polar": false, "nearest_neighbours_Å": {"Cd–Se": 2.65, "Tl–Se": 2.67}, "neighbours": {"Tl1": "4 Se at 2.67 Å [TlSe₄ tetrahedron, angles 104 to 112°]", "Tl2": "4 Se at 2.68 Å [TlSe₄ tetrahedron, angles 104 to 121°]", "Cd": "4 Se at 2.65 Å [CdSe₄ tetrahedron, angles 104 to 112°]", "Se": "1 Cd at 2.65 Å and 2 Tl at 2.67 and 2.68 Å"}, "lowest_mixture_of_other_formulas": [{"formula": "TlSe", "space_group": "I4/mcm", "share_of_atoms": 0.571, "formation_energy_eV_per_atom": -0.371, "structure_is_from": "the Materials Project"}, {"formula": "CdSe", "space_group": "P6_3mc", "share_of_atoms": 0.286, "formation_energy_eV_per_atom": -0.726, "structure_is_from": "the Materials Project"}, {"formula": "Se", "share_of_atoms": 0.143}], "energy_above_that_mixture_meV_per_atom": 42}, "measured": ["Measured: band gap 0.84 eV (thiogallate type)."], "structure": {"cell": {"a": 5.884, "c": 11.841}, "sites": [["Tl", "2a", 0, 0, 0], ["Tl", "2c", 0, 0.5, 0.25], ["Cd", "2b", 0, 0, 0.5], ["Se", "8g", 0.2182, 0.2795, 0.6384]], "relaxed_in": "r²SCAN+rVV10", "before_relaxation": {"source": "a calculated one from the Open Quantum Materials Database", "space_group": "I-4", "cell": {"a": 5.999, "c": 12.041}, "sites": [["Tl", "2a", 0, 0, 0], ["Tl", "2c", 0, 0.5, 0.25], ["Cd", "2b", 0, 0, 0.5], ["Se", "8g", 0.2203, 0.2774, 0.6374]]}}, "notes_on_the_results": {"notes": ["With a gap as narrow as this crystal's, r²SCAN+rVV10 can put the wrong valley lowest, as it does in Ge.", "Through its 4 Se, each Tl shares corners with 4 Tl (Tl–Se–Tl 103°) and 4 Cd. Through its 4 Se, Cd shares corners with 8 Tl.", "Another structure of this formula, one built by analogy with a form of CdIn₂Se₄, in space group I-42m, lies 2 meV per atom above the crystal, which counts as a tie, and has nearly the same volume.", "The relaxed crystal is itself among the listed phases, one built by analogy with a form of CdIn₂Se₄.", "No moments survive from a start with parallel spins.", "The band gap is direct, at Γ.", "Spin–orbit coupling changes the gap by at most a third, and on average narrows the direct gaps by under a third of the least one, so the bands are taken not to be inverted by it.", "In r²SCAN+rVV10, a gap as narrow as this crystal's is often half the real one, or less."], "on_the_method": {"known_error": "On compounds with a large volume per atom in our tests, it missed measured formation enthalpies by 0.06 eV per atom and volumes by 1.7% on average. Its competing phases and elements may have used any of our builds. Put on one zero, their energies agreed within 0.13 meV per atom in nine of ten, but about one magnetic run in fifty ended in another state."}}, "run_times": {"relaxation_and_ground_state": ["The learned potential PET-MAD, first guess at the structure, which DFT may not use (7 atoms): 11 s on 4 vCPUs (AMD EPYC).", "r²SCAN+rVV10 single point, 4 runs (7 atoms): from 9 s (75 k-points) to 22 s (200 k-points) on 4 vCPUs (Intel Xeon), summing to 67 s.", "r²SCAN+rVV10 relaxation (7 atoms, 5×5×5 k-mesh, 5 steps): 5 s on 16 vCPUs (AMD EPYC).", "r²SCAN+rVV10 single point with band energies (7 atoms, 128 k-points, bands at 97 k-points): 9 s on 16 vCPUs (Intel Xeon).", "r²SCAN+rVV10 single point with band energies (7 atoms, 128 k-points, bands at 3 k-points): 18 s on 4 vCPUs (Intel Xeon).", "r²SCAN+rVV10+SOC single point with band energies, 2 runs (7 atoms, 75 k-points): 7 s (with a search for the band edges over many further k-points) and 15 s (bands at 9 k-points) on 16 vCPUs.", "Together these used 16 vCPU-minutes."]}}